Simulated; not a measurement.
{"formula": "Co2Rh5Pt2", "space_group": "C2/m", "property": "magnetocrystalline anisotropy and orbital moments", "method": {"name": "r²SCAN with spin–orbit coupling, in the projected form, by second variation, summed by tetrahedra", "program": "dft", "known_error": "On 20 ferromagnetic metals in our tests, given their measured structures and orders, it had the measured easy direction for 16 and the anisotropy constant within a factor of two for 10, but another order can reverse its sign. r²SCAN has no unique form for spins that can tilt. On 60 random magnets with small cells, in the DFT code but with smearing, older PAW data and coarser k-meshes, the spin–orbit part in its multicollinear form, which we trust less, differed from the projected form's by a median of 21%, and had the other sign for 6. In the projected form, second variation came within 10% of self-consistent runs for 56 of the 58 of those that had both."}, "notes": ["The anisotropy field is 2K/M, the magnetic hardness is √(K/μ₀M²), and the bound on the energy product is for a coercivity as large as that field.", "With so heavy an element, second variation can be a third off a self-consistent result.", "The anisotropy is for 0 K, and includes the dipolar energy. We haven't tested the orbital moments against measurements.", "An element's sites are numbered as they come in the structure.", "The remaining notes are on the crystal's structure and ground state.", "r²SCAN puts the magnetic metals Cr, Fe and Co too low in energy beside many of their compounds, so one that has been made can seem unstable, most of all where that element is among its competing phases.", "r²SCAN can give a metal moments that are too large, or that the real one lacks, and can choose the wrong order."], "structure": {"cell": {"a": 11.292, "b": 3.808, "c": 6.035, "beta": 108.29}, "sites": [["Co", "4i", 0.4436, 0, 0.6672], ["Rh", "2a", 0, 0, 0], ["Rh", "4i", 0.2187, 0, 0.3322], ["Rh", "4i", 0.3365, 0, 0.995], ["Pt", "4i", 0.109, 0, 0.6659]], "relaxed_in": "r²SCAN", "starting_structure": "a calculated one from the Alexandria database"}, "values": {"anisotropy_constant_MJ_per_m3": 2.77, "anisotropy_energy_meV_per_magnetic_atom": 1.1, "easy_axis": "b", "hard_axis": "[0.17 0 1]", "direction_is_clear_of_the_k_point_error": true, "anisotropy_field_T": 9.5, "magnetic_hardness_parameter": 2.55, "bound_on_the_energy_product_kJ_per_m3": 107, "spin_magnetisation_T": 0.73, "orbital_moments_μB": {"spins along b": {"Co": 0.09, "Rh1": 0.029, "Rh2": 0.042, "Rh3": 0.047, "Pt": 0.041}, "spins along a": {"Co": 0.074, "Rh1": 0.023, "Rh2": 0.032, "Rh3": 0.043, "Pt": 0.056}}}, "ground_state": {"method": "r²SCAN", "program": "dft", "energy_above_hull_meV_per_atom": 37, "magnetic_order": "ferromagnetic"}, "notes_on_the_results": {"notes": ["Spin–orbit coupling is added to the collinear state by second variation. In r²SCAN the spin moments within atomic spheres are Co 2.27, Rh1 0.43, Rh2 0.61, Rh3 0.65, Pt 0.30 μB. The magnetic atoms are taken to be those of Co.", "The easiest direction is b. Spins along a cost 1.07 meV per magnetic atom more, and along [0.17 0 1], the hardest, 2.21. The barrier between the first two is K = 2.77 MJ/m³, to within about 0.20 from the k-points and how they are summed.", "In meV per magnetic atom, the energy along a less that along b is made of +0.92 from spin–orbit coupling in second variation with smearing, +0.15 from removing the smearing and +0.00 from the dipolar fields between the atoms (without a sample's shape). Half the change in each element's spin–orbit energy is Co +0.09, Rh −0.17, Pt +0.91. That splits what two elements cause together equally between them, and would add up to the first part if second order were exact.", "Orbital moments are means over a site's atoms, projected on orthogonalised (Löwdin) atomic orbitals, in second variation, and positive where parallel to the atom's spin.", "The dipolar part is summed over the spin density of the run without spin–orbit coupling. It leaves out each atom's field on itself, taking an atom to be all the points that lie nearest to it.", "In its projected form, r²SCAN sees the spin density only along the direction that is being tested, so a tilt of the spins away from that direction has no exchange field.", "The finest k-mesh has 9,720 points. The directions' energies are summed on it by tetrahedra, which have no smearing but converge more slowly with the k-mesh. The density, the spin and orbital moments and the elements' shares have a Gaussian smearing of 0.1 eV. The PAW data and the cutoff, of 627 eV, are the defaults of the DFT code."]}, "run_times": {"this_property": ["r²SCAN single point (9 atoms, 360 k-points, spin-polarised): 30 s on 8 vCPUs (Intel Xeon).", "NumPy and SciPy, dipolar sum over the spin density: 3 s on 8 vCPUs (Intel Xeon).", "r²SCAN single point with force-theorem magnetic anisotropy, continued from the converged state, 2 runs (9 atoms, 360 k-points, spin-polarised): 4.8 min (2,880-point k-mesh for the non-self-consistent bands) and 12 min (9,720-point k-mesh for the non-self-consistent bands) on 8 vCPUs (Intel Xeon).", "Together these used 2.4 vCPU-hours."]}}